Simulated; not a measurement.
{"formula": "Cr2(SO4)3", "space_group": "R-3", "property": "a structure, formation energy and energy above competing phases from up to four learned potentials", "method": {"name": "a look by learned potentials, starting from the crystal as relaxed in r²SCAN+U (U = 1 eV on Cr)", "program": "UPET 0.3.1; MACE 0.3.16; ASE 3.30", "run_in": "the learned potential PET-OMATPES", "as_run": ["Learned potentials relaxed the crystal again, with its symmetry kept, so the structure and all values here come from their relaxations and not from DFT's. They give no moments and no gap. This is PET-OMATPES's structure."], "in_general": "Up to four learned potentials, and not DFT, relax the crystal, its elements and its likeliest competing phases: PET-MAD 1.6 and PET-OMATPES, which learned r²SCAN, and PET-OMat and MACE-MPA-0, which learned PBE. The first that suits it gives the values. None has dispersion or tells magnetic orders apart. For nine in ten dense, nonmagnetic crystals, volume was within 1% of r²SCAN's, and energy above competing phases within 25 meV per atom. ASE relaxes each structure, and our own scripts compare their energies. A gas is taken as a solid, with a fixed correction to r²SCAN's gas in the potentials that learned that functional."}, "notes": ["potential | learned from | space group | volume (Å³ per atom) | formation energy (eV per atom) | height above the lowest mixture (meV per atom) | height above the formula's lowest other listed structure (meV per atom)", "PET-OMATPES learned plain r²SCAN, with no Hubbard U and no fitted references, so its energies aren't on the scale of a ground state in r²SCAN+U.", "Fixed settings of the potentials' relaxations of a crystal and its competing phases, unless a run says otherwise: BFGS moves the atoms and the cell together, in steps of up to 0.15 Å, until the forces are under 0.003 eV/Å or ten energies in a row lie within 0.04 meV per atom. It stops after 300 steps, or fewer in a cell of over 20 atoms, and has then settled only if its energy moved by under 2 meV per atom in the last fifth of those steps."], "caution": "Some of these results are doubtful; see the notes after them.", "values": {"volume_in_a_learned_potential_at_its_own_relaxed_structure_in_Å³_per_atom": 12.3, "formation_energy_in_a_learned_potential_at_its_own_relaxed_structures_in_eV_per_atom": -1.731, "energy_above_competing_phases_in_a_learned_potential_at_its_own_relaxed_structures_in_meV_per_atom": -165}, "structure": {"cell": {"a": 8.139, "c": 22.098}, "sites": [["Cr", "6c", 0, 0, 0.1439], ["Cr", "6c", 0, 0, 0.3484], ["S", "18f", 0.0023, 0.2907, 0.7493], ["O", "18f", 0.0086, 0.8022, 0.1926], ["O", "18f", 0.0373, 0.2071, 0.0889], ["O", "18f", 0.0865, 0.2268, 0.7018], ["O", "18f", 0.0869, 0.2293, 0.4]], "relaxed_in": "r²SCAN+U (U = 1 eV on Cr)", "starting_structure": "a measured one from the Crystallography Open Database"}, "notes_on_the_results": {"notes": ["Learned potentials relaxed the crystal again, with its symmetry kept, so the structure and all values here come from their relaxations and not from DFT's. They give no moments and no gap. This is PET-OMATPES's structure.", "Relaxed Cr₂(SO₄)₃: space group R-3, 34 atoms in the primitive cell, 12.30 Å³ per atom, 3.11 g/cm³", "{\"group\": \"R-3\", \"cell\": {\"a\": 8.113, \"c\": 22.006}, \"sites\": [[\"Cr\", \"6c\", 0, 0, 0.1438], [\"Cr\", \"6c\", 0, 0, 0.3485], [\"S\", \"18f\", 0.0024, 0.2906, 0.7493], [\"O\", \"18f\", 0.0083, 0.802, 0.1925], [\"O\", \"18f\", 0.0377, 0.2076, 0.0889], [\"O\", \"18f\", 0.0871, 0.2269, 0.702], [\"O\", \"18f\", 0.0876, 0.2301, 0.3999]]}", "Neighbours: Cr1 and Cr2 have 6 O at 1.96 to 1.99 Å [CrO₆ octahedron, angles 84 to 97°]. S has 4 O (3 at 1.46 and 1 at 1.48 Å). O1, O2, O3 and O4 have 1 S at 1.46 to 1.48 Å and 1 Cr at 1.96 to 1.99 Å (S–O–Cr 136 to 152°).", "PET-OMATPES | r²SCAN | R-3 | 12.30 | −1.731 | −165 | −3", "PET-OMat | PBE | R-3 | 13.06 | not given | not given | −7", "MACE-MPA-0 | PBE | R-3 | 12.96 | not given | not given | −6", "Each potential's energies are on its own scale. It relaxed the elements too, and the listed phases that were likeliest to compete: 3 compounds of other formulas and one other structure of this formula. In PET-OMATPES the energy above these competing phases is −165 meV per atom, which is the height above the mixture. The crystal lies within 5 meV per atom of the lowest other listed structure in that potential, which counts as a tie.", "PET-MAD is left out, since it learned from calculations without spin. PET-OMat and MACE-MPA-0 learned the oxides and fluorides of Cr with a Hubbard U and the metal without, so those energies can't be compared. Given the above, the following numbers count as no result, and can be far off. PET-MAD gave a volume of 12.40 Å³ per atom, a formation energy of −1.428 eV per atom, a height of 24 meV per atom above the lowest mixture and a height of −2 meV per atom above the formula's lowest other listed structure. PET-OMat gave a formation energy of −1.278 eV per atom and a height of −215 meV per atom above the lowest mixture. MACE-MPA-0 gave a formation energy of −1.194 eV per atom and a height of −194 meV per atom above the lowest mixture.", "In PET-OMATPES, PET-OMat and MACE-MPA-0, the lowest mixture is 82% CrO(SO₄) (structure by analogy, space group Pnma) and 18% SO₂ (from the Materials Project, space group Aea2), by atoms. In PET-MAD, it is 82% CrO(SO₄) (structure by analogy, space group Pnma) and 18% SO₂ (from Alexandria, space group P2_12_12_1), by atoms. In each potential, the formula's lowest other listed structure is Cr₂(SO₄)₃ (from the Materials Project, space group P2_1/c).", "Relaxing the crystal took 25 steps in PET-OMATPES (from PET-OMat's result), 25 steps in PET-OMat and 24 steps in MACE-MPA-0."]}, "run_times": {"this_calculation": ["The learned potentials MACE-MPA-0, PET-MAD, PET-OMat and PET-OMATPES, relaxation in each, 10 runs: from 23 s (1 atom) to 2.1 min (68 atoms) on 4 vCPUs (AMD EPYC), summing to 10 min."]}}